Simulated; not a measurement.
{"material": "amorphous SiO₂/largely crystalline HfO₂ with an oxide layer of 50% Mg and 50% Rb", "family": "dipole layers between amorphous silica and largely crystalline hafnia", "design": {"dopant": "Rb", "codopant": "Mg", "share": 50}, "added_cations_1e14_per_cm2": {"Mg": 3.63, "Rb": 3.63}, "method": "Learned potentials made this structure. NEP89 quenched the two films, and PET-MAD relaxed them, and then, with every mass set to 25 u, melted the middle of the stack at 5000 K, held it at 3200 K for 4.5 ps, cooled it to 1400 K in 9 ps and then to 100 K, and relaxed it. r²SCAN at 500 eV (PAW, Γ point, dipole correction) then relaxed it for up to 12 steps, towards 0.12 eV/Å. Atoms tagged 0 stayed where the potentials put them, and those tagged 2 moved as one body. The undoped stacks' and crystalline oxides' values were calculated beforehand in the DFT code, with the same PAW files. A threshold shift is the vacuum step of a blank, which is the same stack with a layer of HfO₂, less this stack's.", "check_against_measurements": "This method missed its check: for six elements, differences between mean shifts were 0.32 V off, where 0.25 was allowed and predicting no change gives 0.44. That supports a large change's direction, and not its size. The other quantities are unchecked. No measured shift was compared for Rb.", "limits": "There is no silicon channel, gate metal or fixed charge, and the layer was put at the interface by hand. The potentials have no explicit long-range electrostatics. PET-MAD's energies favour large dipoles more than r²SCAN's do, so it probably exaggerates differences between layers. The slab's free faces can set its gap. The melt's height is fixed by an assumed volume for each oxide, which the added thickness mostly repeats.", "note": "This is one small glass. Its step scatters from glass to glass by 0.6 to 1.2 V, depending on the layer, so only the mean of many is a prediction. A state's shares are as the DFT code divides it among the atoms, and another division would give other shares.", "zero_of_the_shifts": "The blank only adds HfO₂ to HfO₂, which should shift nothing, yet its vacuum step lies 0.26 ± 0.05 V from that of the stack with no layer, for an unknown cause. So the zero of these shifts is unsure by about that much, and those from the blank were mostly more negative than the measured ones.", "threshold_shift_of_all_cells_V": {"mean": -1.329, "standard_error": 0.092, "cells": 126, "mean_from_the_stack_with_no_layer": -1.071}, "r2SCAN": {"vacuum_step_hafnia_less_silica_eV": -1.349, "slab_gap_eV": 3.319, "highest_filled_state_shares": {"O": 0.93, "Si": 0.05, "Hf": 0.0, "Rb": 0.01, "Mg": 0.0}, "lowest_empty_state_shares": {"O": 0.41, "Si": 0.0, "Hf": 0.58, "Rb": 0.0, "Mg": 0.0}, "threshold_shift_V": -0.476, "largest_force_left_eV_per_angstrom": 0.069, "dopants": {"Mg": {"effective_coordination_number": 3.69, "oxygen_bond_angstrom": 1.955, "share_of_its_oxygens_on_Si": 0.67, "share_of_its_oxygens_on_Hf": 0.33}, "Rb": {"effective_coordination_number": 5.11, "oxygen_bond_angstrom": 2.969, "share_of_its_oxygens_on_Si": 0.79, "share_of_its_oxygens_on_Hf": 0.21}}, "Si_O_Si_bridges": 43, "oxygens_on_one_Si": 10, "O_O_bonds": 0}, "structure_from_the_learned_potentials": {"cell_angstrom": [10.5, 10.5, 29.0], "elements": "O Si O O O O O O Si Si O O O Si O O O Si O O Si O O O Si Si O Si Si Si Si O O O O O O Si Si O Si O Si O O O O O Si Si O O O Si O O O Si O O Si O Si O O Si Si O O O O O Hf O O O Hf O O O O O O O O O Hf O Hf O O O O O O O Hf O O O O O Hf O Hf O O O Hf O Hf Hf Hf O O O Hf O Hf Hf O O O Hf Hf O Hf O Hf O O Hf O O O Hf O Hf Hf Hf O Hf O O O Rb Mg Rb O Mg Mg O O Rb O Mg O Rb", "tags": "11000011000111110101000110110001100010001001010111000100100101010110100021211122221122221212212211122111121222221212111121122122212211111212211111111111111111", "positions_angstrom": [[1.839, 3.697, 14.833], [0.688, 1.297, 9.36], [7.84, 9.416, 5.8], [8.157, 5.403, 7.59], [1.144, 0.239, 6.047], [3.814, 4.537, 5.788], [6.945, 8.679, 10.304], [6.916, 0.858, 9.788], [5.002, 1.686, 6.323], [2.759, 5.348, 6.75], [5.724, 2.92, 5.577], [4.891, 1.384, 12.368], [4.75, 10.067, 10.381], [4.618, 10.253, 12.027], [0.331, 5.67, 15.82], [6.329, 6.724, 12.195], [7.448, 3.324, 9.098], [1.649, 4.75, 16.025], [1.737, 1.59, 8.169], [3.253, 9.719, 12.632], [8.158, 5.497, 5.962], [0.932, 2.723, 5.849], [3.029, 6.828, 6.169], [0.577, 7.392, 12.296], [10.05, 8.585, 12.0], [9.995, 9.21, 8.853], [9.197, 4.997, 9.936], [0.711, 2.527, 14.431], [6.322, 9.556, 6.366], [4.019, 7.942, 6.785], [8.679, 4.283, 8.64], [5.141, 5.669, 10.165], [2.816, 5.878, 16.214], [1.177, 5.092, 6.649], [6.14, 9.698, 7.984], [0.122, 8.522, 5.804], [0.664, 2.472, 12.756], [4.744, 5.787, 8.647], [5.435, 4.437, 6.031], [9.903, 0.354, 8.902], [4.999, 5.795, 11.795], [5.652, 0.36, 5.706], [0.051, 3.935, 6.427], [5.117, 4.21, 12.337], [9.838, 3.474, 7.822], [5.144, 2.799, 10.189], [8.956, 8.503, 7.84], [1.563, 0.739, 10.672], [1.462, 2.231, 11.398], [6.272, 2.251, 9.191], [4.578, 7.365, 8.221], [5.369, 8.294, 5.953], [9.338, 4.465, 5.473], [6.919, 8.235, 11.883], [8.583, 6.984, 5.562], [2.973, 9.179, 6.694], [0.446, 2.726, 10.172], [1.333, 9.26, 6.651], [5.412, 1.902, 7.868], [2.902, 2.961, 11.527], [9.041, 8.372, 6.218], [5.955, 9.385, 12.6], [1.845, 1.586, 6.55], [10.438, 9.948, 12.71], [5.596, 4.886, 7.594], [4.517, 2.826, 11.663], [6.166, 9.908, 9.58], [3.397, 1.702, 6.14], [9.923, 8.647, 10.334], [3.217, 5.222, 8.333], [0.969, 8.95, 8.208], [6.674, 5.241, 5.333], [6.506, 7.741, 23.241], [1.583, 3.98, 17.508], [10.462, 6.002, 23.614], [1.392, 5.909, 19.483], [8.083, 9.538, 18.435], [1.662, 0.714, 18.014], [2.404, 9.498, 23.662], [5.209, 9.49, 23.611], [2.722, 4.243, 21.838], [0.003, 4.254, 21.651], [4.092, 9.512, 19.982], [9.353, 2.521, 19.999], [2.404, 5.993, 23.655], [7.978, 0.744, 21.85], [6.504, 0.742, 23.238], [7.65, 9.495, 23.667], [0.158, 4.254, 19.454], [0.009, 0.745, 21.654], [9.376, 7.839, 18.001], [10.454, 2.506, 23.605], [2.728, 0.743, 21.846], [4.136, 7.799, 18.027], [5.259, 7.735, 21.652], [7.981, 7.748, 21.857], [2.815, 9.535, 18.393], [6.87, 4.067, 18.001], [4.112, 0.736, 18.005], [5.252, 4.24, 21.645], [2.398, 2.498, 23.656], [9.36, 0.73, 18.084], [5.482, 0.736, 19.526], [9.365, 9.481, 20.013], [2.859, 2.42, 18.34], [0.011, 7.759, 21.662], [1.265, 1.156, 14.958], [7.975, 4.249, 21.844], [3.842, 5.992, 22.128], [7.645, 2.495, 23.656], [9.093, 5.998, 22.141], [1.255, 4.247, 23.234], [3.005, 6.077, 18.273], [5.258, 0.737, 21.65], [1.628, 7.857, 17.859], [5.207, 5.986, 23.606], [5.533, 7.765, 19.526], [1.372, 9.461, 19.803], [0.22, 7.711, 19.487], [8.013, 6.112, 18.05], [5.203, 2.493, 23.603], [6.871, 7.915, 17.91], [4.138, 6.049, 19.991], [1.26, 7.748, 23.244], [1.255, 0.747, 23.239], [4.031, 4.225, 18.139], [3.844, 9.494, 22.133], [7.65, 5.991, 23.665], [9.088, 2.498, 22.131], [6.595, 6.017, 19.595], [10.46, 9.506, 23.625], [3.839, 2.494, 22.126], [6.62, 2.442, 19.899], [9.734, 3.06, 14.811], [6.642, 9.516, 19.862], [8.022, 2.447, 18.445], [7.898, 5.846, 16.162], [6.5, 4.242, 23.233], [0.257, 0.743, 19.52], [9.097, 9.498, 22.145], [2.729, 7.746, 21.849], [5.527, 4.233, 19.518], [1.371, 2.576, 19.696], [9.39, 5.978, 19.911], [9.364, 4.12, 17.911], [9.118, 5.281, 12.56], [9.259, 4.532, 15.916], [1.118, 5.994, 9.983], [6.897, 0.74, 17.981], [2.434, 7.794, 12.94], [1.218, 7.418, 15.967], [3.691, 6.493, 12.312], [4.083, 2.43, 19.976], [8.459, 1.338, 12.394], [2.014, 8.48, 14.703], [1.542, 10.142, 13.872], [8.442, 8.219, 12.423], [5.429, 7.142, 15.296]]}, "structure_after_r2SCAN": {"cell_angstrom": [10.5, 10.5, 29.0], "elements": "O Si O O O O O O Si Si O O O Si O O O Si O O Si O O O Si Si O Si Si Si Si O O O O O O Si Si O Si O Si O O O O O Si Si O O O Si O O O Si O O Si O Si O O Si Si O O O O O Hf O O O Hf O O O O O O O O O Hf O Hf O O O O O O O Hf O O O O O Hf O Hf O O O Hf O Hf Hf Hf O O O Hf O Hf Hf O O O Hf Hf O Hf O Hf O O Hf O O O Hf O Hf Hf Hf O Hf O O O Rb Mg Rb O Mg Mg O O Rb O Mg O Rb", "tags": "11000011000111110101000110110001100010001001010111000100100101010110100021211122221122221212212211122111121222221212111121122122212211111212211111111111111111", "positions_angstrom": [[1.758, 3.523, 14.849], [0.684, 1.289, 9.356], [7.84, 9.416, 5.8], [8.157, 5.403, 7.59], [1.144, 0.239, 6.047], [3.814, 4.537, 5.788], [6.862, 8.63, 10.29], [6.887, 0.838, 9.808], [5.002, 1.686, 6.323], [2.759, 5.348, 6.75], [5.724, 2.92, 5.577], [4.814, 1.337, 12.363], [4.695, 10.047, 10.36], [4.545, 10.212, 12.005], [0.23, 5.514, 15.785], [6.237, 6.695, 12.212], [7.448, 3.324, 9.098], [1.539, 4.592, 16.019], [1.737, 1.59, 8.169], [3.187, 9.658, 12.612], [8.158, 5.497, 5.962], [0.932, 2.723, 5.849], [3.029, 6.828, 6.169], [0.473, 7.29, 12.282], [9.979, 8.511, 11.98], [9.995, 9.21, 8.853], [9.196, 5.006, 9.93], [0.619, 2.372, 14.442], [6.322, 9.556, 6.366], [4.019, 7.942, 6.785], [8.679, 4.283, 8.64], [5.134, 5.634, 10.163], [2.708, 5.714, 16.207], [1.177, 5.092, 6.649], [6.14, 9.698, 7.984], [0.122, 8.522, 5.804], [0.636, 2.319, 12.775], [4.744, 5.787, 8.647], [5.435, 4.437, 6.031], [9.903, 0.354, 8.902], [4.935, 5.742, 11.78], [5.652, 0.36, 5.706], [0.051, 3.935, 6.427], [5.065, 4.171, 12.344], [9.838, 3.474, 7.822], [5.136, 2.776, 10.201], [8.956, 8.503, 7.84], [1.553, 0.695, 10.652], [1.433, 2.166, 11.406], [6.273, 2.242, 9.196], [4.578, 7.365, 8.221], [5.369, 8.294, 5.953], [9.338, 4.465, 5.473], [6.837, 8.194, 11.866], [8.583, 6.984, 5.562], [2.973, 9.179, 6.694], [0.439, 2.704, 10.19], [1.333, 9.26, 6.651], [5.412, 1.902, 7.868], [2.857, 2.932, 11.527], [9.041, 8.372, 6.218], [5.891, 9.356, 12.581], [1.845, 1.586, 6.55], [10.386, 9.849, 12.725], [5.596, 4.886, 7.594], [4.472, 2.786, 11.656], [6.125, 9.896, 9.579], [3.397, 1.702, 6.14], [9.886, 8.629, 10.324], [3.217, 5.222, 8.333], [0.969, 8.95, 8.208], [6.674, 5.241, 5.333], [6.383, 7.57, 23.23], [1.446, 3.84, 17.507], [10.339, 5.832, 23.603], [1.254, 5.745, 19.486], [7.946, 9.367, 18.429], [1.524, 0.55, 18.019], [2.281, 9.328, 23.65], [5.086, 9.32, 23.599], [2.599, 4.073, 21.826], [-0.12, 4.084, 21.64], [3.967, 9.344, 19.965], [9.225, 2.358, 19.983], [2.282, 5.822, 23.644], [7.855, 0.574, 21.839], [6.381, 0.571, 23.226], [7.527, 9.324, 23.656], [0.023, 4.088, 19.447], [-0.114, 0.575, 21.643], [9.237, 7.668, 17.996], [10.331, 2.335, 23.594], [2.605, 0.573, 21.835], [3.998, 7.626, 18.017], [5.136, 7.565, 21.641], [7.858, 7.578, 21.845], [2.678, 9.368, 18.385], [6.735, 3.908, 18.0], [3.976, 0.571, 17.995], [5.129, 4.07, 21.633], [2.275, 2.327, 23.645], [9.224, 0.561, 18.079], [5.351, 0.568, 19.51], [9.24, 9.311, 19.997], [2.724, 2.256, 18.335], [-0.112, 7.589, 21.65], [1.118, 0.996, 15.01], [7.852, 4.079, 21.833], [3.72, 5.822, 22.116], [7.522, 2.324, 23.645], [8.97, 5.828, 22.129], [1.132, 4.076, 23.223], [2.862, 5.912, 18.275], [5.135, 0.566, 21.638], [1.488, 7.684, 17.846], [5.084, 5.816, 23.595], [5.397, 7.602, 19.513], [1.247, 9.288, 19.794], [0.084, 7.545, 19.472], [7.872, 5.945, 18.049], [5.08, 2.323, 23.592], [6.726, 7.746, 17.904], [4.0, 5.881, 19.98], [1.137, 7.578, 23.233], [1.132, 0.577, 23.228], [3.896, 4.059, 18.133], [3.721, 9.323, 22.122], [7.527, 5.821, 23.654], [8.965, 2.328, 22.12], [6.455, 5.851, 19.591], [10.337, 9.336, 23.614], [3.716, 2.324, 22.115], [6.494, 2.273, 19.888], [9.636, 2.916, 14.786], [6.518, 9.349, 19.857], [7.885, 2.28, 18.44], [7.768, 5.685, 16.159], [6.377, 4.072, 23.221], [0.123, 0.577, 19.507], [8.974, 9.328, 22.134], [2.606, 7.576, 21.838], [5.39, 4.066, 19.508], [1.245, 2.419, 19.687], [9.253, 5.805, 19.895], [9.238, 3.95, 17.893], [8.984, 5.2, 12.529], [9.147, 4.388, 15.902], [1.16, 5.83, 10.062], [6.756, 0.572, 17.97], [2.345, 7.712, 12.886], [1.147, 7.256, 15.925], [3.595, 6.415, 12.243], [3.958, 2.262, 19.961], [8.3, 1.103, 12.736], [1.948, 8.336, 14.673], [1.487, 10.029, 13.884], [8.363, 8.177, 12.4], [5.27, 6.971, 15.305]]}, "run_times": ["melt and quench of 2 cells with the learned potential PET-MAD, 64 runs (158 atoms): 4,064 to 5,571 s each on 4 vCPUs (AMD EPYC).", "r²SCAN relaxation, 126 runs (158 atoms): 115 to 1,168 s each on 16 vCPUs (AMD EPYC, Intel Xeon).", "HSE06 single point, 4 runs (158 atoms): 514 to 966 s each on 16 vCPUs (AMD EPYC, Intel Xeon)."]}